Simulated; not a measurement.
{"formula": "LaPdBN", "space_group": "P4/nmm", "property": "electric field gradients and quadrupole couplings", "method": {"name": "r²SCAN", "program": "dft", "known_error": "In our tests on 74 crystals, 83 quadrupole couplings of various elements lay typically 10% from the measured ones, and within 25% four times in five, though small ones can be far off."}, "notes": ["The gradients are for atoms at rest. Vzz is the tensor's principal value of largest size. A coupling is the size of eQVzz/h, for the isotope's tabulated quadrupole moment Q (Stone, IAEA, INDC(NDS)-0833, 2021)."], "caution": "Some of these results are doubtful; see the notes after them.", "structure": {"origin_choice": 2, "cell": {"a": 3.851, "c": 7.814}, "sites": [["La", "2c", 0.25, 0.25, 0.3334], ["Pd", "2a", 0.75, 0.25, 0], ["B", "2c", 0.25, 0.25, 0.8353], ["N", "2c", 0.25, 0.25, 0.6547]], "relaxed_in": "r²SCAN", "starting_structure": "a calculated one from the Alexandria database"}, "values": {"sites": {"La": {"Vzz_1e21_V_per_m2": -7.62, "asymmetry": 0.0, "isotope": "139La", "quadrupole_coupling_size_MHz": 38.0, "highest_NQR_line_MHz": 8.14}, "Pd": {"Vzz_1e21_V_per_m2": null}, "B": {"Vzz_1e21_V_per_m2": -2.13, "asymmetry": 0.0, "Vzz_axis": "along c (towards a neighbouring N)", "isotope": "11B", "quadrupole_coupling_size_MHz": 2.09, "highest_NQR_line_MHz": 1.04}, "N": {"Vzz_1e21_V_per_m2": -2.62, "asymmetry": 0.0, "isotope": "14N", "quadrupole_coupling_size_MHz": 1.3, "highest_NQR_line_MHz": 0.972}}}, "ground_state": {"method": "r²SCAN", "program": "dft", "energy_above_hull_meV_per_atom": 50, "magnetic_order": "none"}, "notes_on_the_results": {"notes": ["In 10²¹ V/m², Vzz comes out as +8.88 (asymmetry 0.00) at Pd. That isn't given as a value, since it's what is left of large parts that cancel, on which our codes have disagreed.", "By Löwdin's projections, B's p orbital along the axis of Vzz holds 0.88 electrons, and the two across it 0.75 each on average. These counts move charge from anions to cations, so they compare only between sites with like neighbours, and to about 0.03 electron. In our tests an imbalance of under 0.2 electron followed the gradient poorly.", "At La and N, a coarser mesh of k-points may change the gradient by up to a quarter, or by 0.04 × 10²¹ V/m² where it is small."]}, "run_times": {"this_property": ["r²SCAN single point with electric field gradients (8 atoms, 3,388 k-points): 7 s on 16 vCPUs (AMD EPYC).", "r²SCAN single point with electric field gradients (8 atoms, 1,568 k-points): 22 s on 4 vCPUs (Intel Xeon).", "r²SCAN single point (8 atoms, 810 k-points): 12 s on 4 vCPUs (Intel Xeon).", "Together these used 4.1 vCPU-minutes."]}}